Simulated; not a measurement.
{"formula": "Cs2LiEuBr6", "space_group": "Fm-3m", "property": "effective masses", "method": {"name": "r²SCAN+rVV10 without spin–orbit coupling or phonons, as the bare bands' conductivity masses, averaged over each edge's carriers at 300 K", "program": "The DFT code and BoltzTraP2 26.3.1"}, "notes": ["The distance to the next band is the least at one k-point, among the states within 0.1 eV of the edge.", "The masses are averaged over magnetic domains.", "Spin–orbit coupling on its heavy atoms can change the masses markedly.", "The moments are held in their order, which a real crystal may have lost at 300 K. Another order, even of nearly the same energy, can halve or double a heavy mass.", "The magnetic cell is 4 times as large as the crystal's primitive cell. That folds the bands, so the next band can be the same one, brought from another wavevector.", "The remaining notes are on the crystal's structure and ground state.", "r²SCAN puts Eu's filled 4f levels too high, which narrows the gap of a compound of divalent Eu or closes it, and its volume can be 5% too small. It also binds trivalent Eu too weakly, by about 0.6 eV for each Eu atom beyond its usual error, in our test against measurement.", "Beside the open 4f shell of trivalent Ce, Eu or Yb, the gap in r²SCAN+rVV10 usually opens at the 4f levels, and was 4 to 8 times too narrow in our tests on five oxides.", "r²SCAN+rVV10 can choose the wrong magnetic order, or give one to a crystal that really has none."], "caution": "Some of these results are doubtful; see the notes after them.", "values": {"electron_mass_mₑ": 12, "electron_density_of_states_mass_mₑ": 6.1, "effective_density_of_conduction_states_at_300_K_per_cm3": 3.8e+20, "distance_to_the_next_conduction_band_of_its_spin_eV": 0.0, "hole_mass_mₑ": 2.7, "hole_density_of_states_mass_mₑ": 5.7, "effective_density_of_valence_states_at_300_K_per_cm3": 3.5e+20, "distance_to_the_next_valence_band_of_its_spin_eV": 0.0}, "structure": {"cell": {"a": 11.042}, "sites": [["Cs", "8c", 0.25, 0.25, 0.25], ["Li", "4a", 0, 0, 0], ["Eu", "4b", 0.5, 0.5, 0.5], ["Br", "24e", 0.2439, 0, 0]], "relaxed_in": "r²SCAN+rVV10", "starting_structure": "a guess, made by putting other elements into another crystal's structure, and relaxing or resizing it with learned potentials"}, "ground_state": {"method": "r²SCAN+rVV10", "program": "dft", "energy_above_hull_meV_per_atom": 0, "magnetic_order": "antiferromagnetic"}, "notes_on_the_results": {"notes": ["The gap of these bands, 0.17 eV, is well under HSE06's, 1.40, so their edges may be other states than the real ones, or have other shapes.", "A check of the slopes at some points suggests that the interpolation makes the holes about 12% too heavy.", "The remaining notes are on the crystal's structure and ground state.", "Its Eu has a moment of about 6 μB, which marks it as trivalent, or nearly so. The real trivalent ion has no moment in its ground state, since its orbital moment, which is left out here, cancels its spin. r²SCAN+rVV10 also puts its one empty majority-spin 4f level at or just above the Fermi level, which closes any real gap or makes it far too narrow.", "In its magnetic order, a distortion strains the crystal by up to 1.3% and shifts atoms by up to 0.01 Å, which is averaged out in the structure that is given."], "on_the_method": {"known_error": "We have no test on magnets or on bands as narrow as its electrons', whose masses depend strongly on the functional, and whose real carriers often hop as small polarons."}}, "run_times": {"this_property": ["r²SCAN+rVV10 single point with band energies, 10 runs (40 atoms, 36 k-points, spin-polarised): from 56 s (bands at 1 k-point) to 7.3 min (bands at 121 k-points) on 16 vCPUs, summing to 36 min.", "BoltzTraP2, band interpolation and Boltzmann transport (40 atoms, 42 bands, 395 irreducible k-points): 18 s on 4 vCPUs (AMD EPYC).", "Together these used 9.7 vCPU-hours."]}}